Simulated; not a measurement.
{"formula": "VCr2C2", "space_group": "Cmcm", "property": "magnetic ground state among collinear orders", "method": {"name": "r²SCAN", "program": "dft", "known_error": "On metals of V to Ni other than oxides and halides in our tests, it told rightly whether a magnet has a net moment or is an antiferromagnet in 82 of 96, made strong magnets' net moments 14% too large on average, and gave moments to 13 of 22 that have no magnetic order. Its competing phases and elements may have used one too. Put on one zero, their energies agreed within 0.13 meV per atom in nine of ten, but about one magnetic run in fifty ended in another state."}, "notes": ["The moments are spins alone, and a site's is that within a sphere whose radius is about 0.4 of its atom's shortest bond.", "r²SCAN puts the magnetic metals Cr, Fe and Co too low in energy beside many of their compounds, so one that has been made can seem unstable, most of all where that element is among its competing phases.", "r²SCAN can give a metal moments that are too large, or that the real one lacks, and can choose the wrong order."], "caution": "Some of these results are doubtful; see the notes after them.", "structure": {"cell": {"a": 2.877, "b": 9.451, "c": 7.074}, "sites": [["V", "4c", 0, 0.0918, 0.25], ["Cr", "8f", 0, 0.3573, 0.0797], ["C", "4a", 0, 0, 0], ["C", "4c", 0, 0.7375, 0.25]], "relaxed_in": "r²SCAN", "starting_structure": "a calculated one from the Alexandria database"}, "values": {"magnetic_order": "antiferromagnetic", "kind_of_order_is_decided_in_this_method": true, "net_moment_μB_per_formula_unit": 0.0, "site_moments_μB": {"Cr": [1.83, -1.83]}, "list_of_orders": [{"order": "the ground state's order (spins opposed in all of the Cr–Cr pairs at 2.41 Å, half at 2.73 Å, all at 2.88 Å and none at 2.92 Å)", "energy_meV_per_magnetic_atom": -191}, {"order": "spins opposed in all of the Cr–Cr pairs at 2.41 Å, all at 2.73 Å, none at 2.88 Å and all at 2.92 Å", "energy_meV_per_magnetic_atom": -97}, {"order": "spins opposed in none of the Cr–Cr pairs at 2.41 Å, all at 2.73 Å, none at 2.88 Å and none at 2.92 Å (1.3 μB on Cr)", "energy_meV_per_magnetic_atom": -73}, {"order": "spins opposed in none of the Cr–Cr pairs at 2.41 Å, all at 2.73 Å, none at 2.88 Å and all at 2.92 Å (1.3 μB on Cr)", "energy_meV_per_magnetic_atom": -66}, {"order": "parallel spins (0.9 μB on Cr)", "energy_meV_per_magnetic_atom": 0}]}, "ground_state": {"method": "r²SCAN", "program": "dft", "energy_above_hull_meV_per_atom": 79}, "notes_on_the_results": {"notes": ["By their coarse meshes of k-points, the list's energies can be several meV off.", "Spins are opposed in all of the Cr–Cr pairs at 2.41 Å and in half at 2.73 Å.", "This is the lowest state found from 27 collinear starts. The list's distances and energies, per Cr, are from rougher runs with fewer k-points, on one structure close to the final one. With the two compared states relaxed and with the full k-points, this state lies 117 meV per Cr below the state without moments. The list leaves out further states, from −50 up.", "In its magnetic order, a distortion shifts atoms by up to 0.02 Å, which is averaged out in the structure that is given."]}}